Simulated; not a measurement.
{"formula": "CdFeCl14", "space_group": "P1", "property": "Bader charges", "method": {"name": "r²SCAN+rVV10, with Bader's analysis of the density", "program": "our DFT code", "known_error": "In our tests on over 100 crystals, our DFT code's and VASP's mean charges of an element differed by 0.01 e in the median, and by about 0.3 e at most, in perchlorates, where our DFT code's match a calculation with all the electrons."}, "notes": ["Sites are numbered by element in the order of the structure's list, and are given only where an element's atoms differ by 0.05 e or more.", "A Bader charge is not an oxidation state: in a salt it's usually smaller, and in an alloy it also counts how the atoms share the space.", "Our own script averages the atoms' charges, and gives any maximum of the density on a bond between two like atoms of a non-metal or metalloid to those atoms.", "The remaining notes are on the crystal's structure and ground state.", "DFT overbinds the Cl₃⁻ ion. In our test of the free ion, Cl⁻ and Cl₂ bind by 1.07 eV in CCSD(T), but by 1.50 in r²SCAN and 1.29 in HSE06. So a crystal that holds it can seem more stable than it is, by about that difference for each ion. In our tests on three salts of Br₃⁻ and I₃⁻, which are measured from the solid halogens, r²SCAN and HSE06 differed by under 0.1 eV, against 0.6 to 0.7 for those of F₃⁻.", "Without a U, the gap in r²SCAN+rVV10 of a compound with moments on an open d shell can be several times too narrow.", "r²SCAN+rVV10 can choose the wrong magnetic order, or give one to a crystal that really has none."], "caution": "The crystal's structure or ground state is in some doubt; see the notes after the results.", "structure": {"cell": {"a": 6.924, "b": 7.142, "c": 10.941, "alpha": 72.89, "beta": 75.07, "gamma": 62.04}, "sites": [["Cd", "1a", 0, 0, 0], ["Fe", "1a", 0.2567, 0.7554, 0.7411], ["Cl", "1a", 0.1128, 0.4737, 0.5349], ["Cl", "1a", 0.219, 0.1978, 0.101], ["Cl", "1a", 0.3764, 0.8927, 0.8511], ["Cl", "1a", 0.4328, 0.4043, 0.7737], ["Cl", "1a", 0.2722, 0.9141, 0.5403], ["Cl", "1a", 0.516, 0.5532, 0.3868], ["Cl", "1a", 0.5261, 1.0036, 0.1502], ["Cl", "1a", 0.6364, 0.4556, 0.2132], ["Cl", "1a", 0.7901, 0.3869, 0.9813], ["Cl", "1a", 0.819, 0.9577, 0.3892], ["Cl", "1a", 0.6863, 0.093, 0.5471], ["Cl", "1a", 0.8416, 0.4446, 0.6431], ["Cl", "1a", 0.9938, 0.7389, 0.2002], ["Cl", "1a", 0.9061, 0.855, 0.8374]], "relaxed_in": "r²SCAN+rVV10", "starting_structure": "a calculated one from the Alexandria database"}, "values": {"mean_charges_e": {"Cd": 1.19, "Fe": 1.54, "Cl": -0.19}, "charges_of_unlike_sites_e": {"Cl1": 0.01, "Cl2": -0.04, "Cl3": -0.55, "Cl4": -0.5, "Cl5": -0.49, "Cl6": 0.03, "Cl7": -0.02, "Cl8": 0.12, "Cl9": -0.45, "Cl10": 0.14, "Cl11": 0.05, "Cl12": 0.01, "Cl13": -0.47, "Cl14": -0.55}, "mean_basin_volumes_Å3": {"Cd": 18.0, "Fe": 11.1, "Cl": 29.2}}, "ground_state": {"method": "r²SCAN+rVV10", "program": "our DFT code", "energy_above_hull_meV_per_atom": 96, "magnetic_order": "antiferromagnetic"}, "notes_on_the_results": {"notes": ["The basins leave out 3% of the cell, where the density is under 0.001 electrons per bohr³.", "The remaining notes are on the crystal's structure and ground state.", "The crystal's relaxation moved far from the starting structure."]}, "run_times": {"this_property": ["Our DFT code, r²SCAN+rVV10 single point with Bader charges (32 atoms, 48 k-points, spin-polarised): 3.0 min on 16 vCPUs (Intel Xeon)."]}}